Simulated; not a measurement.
{"formula": "C30H26N4S4", "space_group": "P-1", "property": "spin–orbit splittings at the band edges", "method": {"name": "r²SCAN with spin–orbit coupling", "program": "dft", "known_error": "In our tests on 11 semiconductors with no atom heavier than tellurium, r²SCAN's split-off energies were typically 5% under the measured ones (in Carrier and Wei, arXiv:cond-mat/0403409), while its gaps are usually too narrow, and its spin splittings have had only one test against measurement (Sakano et al., arXiv:1205.3005)."}, "notes": ["The bands, and so the gap, were made self-consistent with spin–orbit coupling, with no atom moved.", "The crystal has an inversion, which with time reversal keeps every level twofold, so no band's spins are split.", "Coordinates of k are in the reciprocal axes of the conventional cell.", "The remaining notes are on the crystal's structure and ground state.", "In a crystal of molecules, the gap in r²SCAN+rVV10 was typically 35 to 45% narrower than by G₀W₀ in our tests."], "caution": "The crystal's structure or ground state is in some doubt; see the notes after the results.", "structure": {"cell": {"a": 7.938, "b": 8.6, "c": 11.029, "alpha": 75.33, "beta": 67.75, "gamma": 64.78}, "sites": [["C", "2i", 0.0318, 0.494, 0.1622], ["C", "2i", 0.1245, 0.5939, 0.0639], ["C", "2i", 0.156, 0.1371, 0.6201], ["C", "2i", 0.1144, 0.3157, 0.1581], ["C", "2i", 0.1122, 0.9703, 0.8186], ["C", "2i", 0.1412, 0.7902, 0.4878], ["C", "2i", 0.283, 0.2464, 0.0576], ["C", "2i", 0.2913, 0.9481, 0.8263], ["C", "2i", 0.3373, 0.1265, 0.6196], ["C", "2i", 0.3228, 0.6357, 0.4937], ["C", "2i", 0.3659, 0.3593, 0.9637], ["C", "2i", 0.4059, 0.0285, 0.7236], ["C", "2i", 0.3689, 0.5579, 0.2733], ["C", "2i", 0.3906, 0.6028, 0.6008], ["C", "2i", 0.4341, 0.5303, 0.3907], ["H", "2i", 0.1015, 0.4459, 0.7615], ["H", "2i", 0.0652, 0.7333, 0.0641], ["H", "2i", 0.016, 0.9123, 0.8963], ["H", "2i", 0.0478, 0.2306, 0.2314], ["H", "2i", 0.103, 0.8734, 0.5614], ["H", "2i", 0.1603, 0.8653, 0.3908], ["H", "2i", 0.212, 0.5873, 0.3016], ["H", "2i", 0.3057, 0.6848, 0.6804], ["H", "2i", 0.4218, 0.1917, 0.5387], ["H", "2i", 0.3395, 0.8683, 0.909], ["H", "2i", 0.3493, 0.1082, 0.0508], ["H", "2i", 0.4475, 0.4452, 0.2183], ["H", "2i", 0.5476, 0.0145, 0.7245], ["N", "2i", 0.0459, 0.0607, 0.7172], ["N", "2i", 0.2886, 0.5297, 0.966], ["S", "2i", 0.0758, 0.2577, 0.4834], ["S", "2i", 0.4105, 0.7395, 0.1551]], "relaxed_in": "r²SCAN+rVV10", "starting_structure": "a measured one from the Crystallography Open Database"}, "values": {"r²SCAN_gap_without_the_coupling_eV": 3.17, "r²SCAN_gap_with_the_coupling_eV": 3.17, "valence_top_at": "zone-boundary point k = (0.5, 0.5, 0.5)", "conduction_bottom_at": "zone-boundary point k = (0, 0.5, 0.5)", "valence_spin_splitting_meV": 0, "valence_spin_splitting_coefficient_α_eV_Å": 0, "conduction_spin_splitting_meV": 0, "conduction_spin_splitting_coefficient_α_eV_Å": 0}, "ground_state": {"method": "r²SCAN+rVV10", "program": "dft", "energy_above_hull_meV_per_atom": 204, "magnetic_order": "none"}, "notes_on_the_results": {"notes": ["Without the coupling, neither edge is a threefold level that lies clear of the other bands, so no split-off energy is given.", "The remaining notes are on the crystal's structure and ground state.", "Its volume ends 8% smaller and its cell's a ends 6% shorter than in the measured structure from which it began. The calculation leaves out thermal and zero-point expansion."]}, "run_times": {"this_property": ["r²SCAN single point, 2 runs (64 atoms): 11 s (18 k-points) and 52 s (75 k-points) on 16 vCPUs (Intel Xeon).", "r²SCAN single point with band energies, 4 runs (64 atoms, 18 k-points): from 12 s (bands at 15 k-points) to 31 s (bands at 30 k-points) on 16 vCPUs (Intel Xeon), summing to 96 s.", "r²SCAN+SOC single point with band energies (64 atoms, 18 k-points, with a search for the band edges over many further k-points): 39 s on 16 vCPUs (Intel Xeon).", "Together these used 53 vCPU-minutes."]}}